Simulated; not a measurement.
{"formula": "ZnNi4O6", "space_group": "Cmcm", "property": "Bader charges", "method": {"name": "r²SCAN+U (U = 2.4 eV on Ni), with Bader's analysis of the density", "program": "our DFT code", "known_error": "In our tests on over 100 crystals, our DFT code's and VASP's mean charges of an element differed by 0.01 e in the median, and by about 0.3 e at most, in perchlorates, where our DFT code's match a calculation with all the electrons."}, "notes": ["Sites are numbered by element in the order of the structure's list, and are given only where an element's atoms differ by 0.05 e or more.", "A Bader charge is not an oxidation state: in a salt it's usually smaller, and in an alloy it also counts how the atoms share the space.", "Our own script averages the atoms' charges, and gives any maximum of the density on a bond between two like atoms of a non-metal or metalloid to those atoms.", "Electrons between the atoms, as in an electride, count as an atom's unless the density has a maximum there.", "The remaining notes are on the crystal's structure and ground state.", "r²SCAN+U can choose the wrong magnetic order, or give one to a crystal that really has none."], "caution": "The crystal's structure or ground state is in some doubt; see the notes after the results.", "structure": {"cell": {"a": 2.87, "b": 9.626, "c": 14.773}, "sites": [["Zn", "4c", 0, 0.155, 0.25], ["Ni", "8f", 0, 0.0967, 0.6359], ["Ni", "8f", 0, 0.3638, 0.5445], ["O", "4a", 0, 0, 0], ["O", "4c", 0, 0.8007, 0.25], ["O", "8f", 0, 0.2771, 0.075], ["O", "8f", 0, 0.4536, 0.6596]], "relaxed_in": "r²SCAN+U (U = 2.4 eV on Ni)", "starting_structure": "a calculated one from the Materials Project"}, "values": {"mean_charges_e": {"Zn": 1.39, "Ni": 1.37, "O": -1.15}, "charges_of_unlike_sites_e": {"Ni1": 1.35, "Ni2": 1.39, "O1": -1.19, "O2": -1.13, "O3": -1.15, "O4": -1.13}, "mean_basin_volumes_Å3": {"Zn": 8.8, "Ni": 8.0, "O": 10.2}}, "ground_state": {"method": "r²SCAN+U", "program": "our DFT code", "energy_above_hull_meV_per_atom": 92, "magnetic_order": "ferrimagnetic", "kind_of_order_is_decided_in_this_method": false}, "notes_on_the_results": {"notes": ["The remaining notes are on the crystal's structure and ground state.", "The magnetic order is undecided, since the lowest states are too close to rank with confidence.", "In its magnetic order, a distortion shifts atoms by up to 0.02 Å, which is averaged out in the structure that is given.", "The crystal comes out as a metal with its U, which suits insulators: a U favours moments, and an order of charges or orbitals that would open a gap can be missed."]}, "run_times": {"this_property": ["Our DFT code, r²SCAN+U single point with Bader charges (22 atoms, 480 k-points, spin-polarised): 2.5 min on 16 vCPUs (AMD EPYC)."]}}